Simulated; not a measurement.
{"formula": "SrRh6Sn6", "space_group": "Immm", "property": "relaxed structure and formation energy", "method": {"name": "r²SCAN", "program": "dft", "known_error": "On alloys and other crystals with few anions or none in our tests, it missed measured formation enthalpies by 0.05 eV per atom and volumes by 1.5% on average. Its competing phases and elements may have used any of our builds. Put on one zero, their energies agreed within 0.13 meV per atom in nine of ten, but about one magnetic run in fifty ended in another state."}, "notes": ["A learned potential took the relaxation's first steps, and DFT finished it. No distortion of lower symmetry was looked for, except any that an order of spins or orbitals brings, so the crystal may be unstable against one.", "The values with spin–orbit coupling rest on a further run, with no atom moved. All the others leave it out.", "The hull is built from a list of measured and predicted phases of these elements, in the same method. Most of those were relaxed by a learned potential and then loosely by DFT, which in a few left the potential's cell as it was.", "In our tests the cohesive energies of 22 transition metals missed by 0.4 eV per atom on average, and a compound carries its elements' errors in proportion.", "The states at the Fermi level are averaged over about 0.1 eV.", "A label such as Rh1 counts that element's sites, in the structure's order.", "The formation energy is relative to fcc Sr (ferromagnetic in r²SCAN, unlike the real metal; the moments lower that metal by about 8 meV per Sr atom), fcc Rh and grey Sn.", "Our list of phases has no other structure of this formula, so none was compared.", "r²SCAN puts grey tin, the reference for Sn, about 0.1 eV per atom too far below white tin, the metal (against the real difference in Mehl et al., arXiv:2010.07168). So a metal's formation energy can be about 0.1 eV too high for each Sn atom, as our fit to measured intermetallics also finds, with a wide scatter. That changes its energy above the hull only where elemental Sn is a competing phase."], "structure": {"cell": {"a": 5.671, "b": 8.726, "c": 9.806}, "sites": [["Sr", "2a", 0, 0, 0], ["Rh", "4h", 0, 0.2482, 0.5], ["Rh", "8k", 0.25, 0.25, 0.25], ["Sn", "4g", 0, 0.3398, 0], ["Sn", "4i", 0, 0, 0.3366], ["Sn", "4j", 0.5, 0, 0.1705]], "relaxed_in": "r²SCAN", "before_relaxation": {"source": "a calculated one from the Alexandria database", "space_group": "Immm", "cell": {"a": 5.711, "b": 8.804, "c": 9.88}, "sites": [["Sr", "2a", 0, 0, 0], ["Rh", "4h", 0, 0.2495, 0.5], ["Rh", "8k", 0.25, 0.25, 0.25], ["Sn", "4g", 0, 0.34, 0], ["Sn", "4i", 0, 0, 0.3369], ["Sn", "4j", 0.5, 0, 0.1711]]}}, "values": {"formation_energy_eV_per_atom": -0.523, "energy_above_hull_meV_per_atom": 38, "cohesive_energy_eV_per_atom": 4.68, "band_gap_eV": 0.0, "states_at_fermi_level_per_eV_per_atom": 0.3, "unenhanced_sommerfeld_coefficient_mJ_per_K2_per_mol_of_atoms": 0.71, "density_g_per_cm3": 9.7, "volume_Å3_per_atom": 18.66, "magnetic_order": "none", "formation_energy_with_spin_orbit_eV_per_atom": -0.518, "band_gap_with_spin_orbit_eV": 0.0, "states_at_fermi_level_with_spin_orbit_per_eV_per_atom": 0.31, "dimensions_of_bonding": 3, "is_polar": false, "nearest_neighbours_Å": {"Rh–Sn": 2.69, "Sn–Sn": 2.8, "Sr–Sn": 2.97}, "neighbours": {"Sr": "8 Sn (2 at 2.97, 4 at 3.29 and 2 at 3.30 Å)", "Rh1": "6 Sn (2 at 2.69, 2 at 2.76 and 2 at 2.94 Å) and 4 Rh at 2.83 Å", "Rh2": "6 Sn (2 at 2.72, 2 at 2.74 and 2 at 2.94 Å) and 4 Rh (2 at 2.83 and 2 at 2.84 Å)", "Sn1": "7 Sn (1 at 2.80, 2 at 3.52 and 4 at 3.54 Å), 6 Rh at 2.94 Å and 1 Sr at 2.97 Å", "Sn2": "6 Rh (2 at 2.69 and 4 at 2.74 Å), 3 Sn (1 at 3.20 and 2 at 3.27 Å) and 1 Sr at 3.30 Å", "Sn3": "6 Rh (4 at 2.72 and 2 at 2.76 Å), 5 Sn (2 at 3.27, 1 at 3.34 and 2 at 3.52 Å) and 2 Sr at 3.29 Å"}, "shortest_distances_of_other_pairs_Å": {"Sr–Rh": 3.57}, "lowest_mixture_of_other_formulas": [{"formula": "RhSn", "space_group": "Pnma", "share_of_atoms": 0.615, "formation_energy_eV_per_atom": -0.488, "structure_is_by_analogy": true}, {"formula": "SrRh2Sn2", "space_group": "P4/nmm", "share_of_atoms": 0.385, "formation_energy_eV_per_atom": -0.679, "structure_is_from": "OQMD"}], "energy_above_that_mixture_meV_per_atom": 38}, "notes_on_the_results": {"notes": ["The RhSn in the mixture lies 27 meV per atom below a measured form, which is in space group P2_13 (COD 1538742).", "The relaxed crystal is itself among the listed phases, one from Alexandria.", "No lower state came from starting with parallel spins."]}, "run_times": {"relaxation_and_ground_state": ["The learned potential PET-MAD, first guess at the structure, which DFT may not use (13 atoms): 12 s on 4 vCPUs (AMD EPYC).", "r²SCAN single point, 4 runs (13 atoms): from 18 s (144 k-points, light settings) to 35 s (144 k-points, spin-polarised, light settings) on 4 vCPUs (Intel Xeon), summing to 1.7 min.", "r²SCAN single point (13 atoms, 360 k-points): 16 s on 16 vCPUs (Intel Xeon).", "r²SCAN relaxation (13 atoms, 192 k-points, 5 steps): 25 s on 16 vCPUs (Intel Xeon).", "r²SCAN single point with band energies (13 atoms, 180 k-points, bands at 161 k-points): 42 s on 16 vCPUs (Intel Xeon).", "r²SCAN single point with density of states (13 atoms, 75 k-points, 600-point k-mesh for the density of states): 14 s on 16 vCPUs (Intel Xeon).", "r²SCAN+SOC single point with density of states (13 atoms, 75 k-points, 600-point k-mesh for the density of states): 43 s on 16 vCPUs (Intel Xeon).", "Together these used 45 vCPU-minutes."]}}